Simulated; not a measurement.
{"formula": "Zr2Ga", "space_group": "P-62m", "property": "relaxed structure and formation energy", "method": {"name": "r²SCAN", "program": "dft", "known_error": "On alloys and other crystals with few anions or none in our tests, it missed measured formation enthalpies by 0.05 eV per atom and volumes by 1.5% on average. Its competing phases and elements may have used any of our builds. Put on one zero, their energies agreed within 0.13 meV per atom in nine of ten, but about one magnetic run in fifty ended in another state."}, "notes": ["A learned potential took the relaxation's first steps, and DFT finished it. No distortion of lower symmetry was looked for, except any that an order of spins or orbitals brings, so the crystal may be unstable against one.", "The hull is built from a list of measured and predicted phases of these elements, in the same method. Most of those were relaxed by a learned potential and then loosely by DFT, which in a few left the potential's cell as it was.", "In our tests the cohesive energies of 22 transition metals missed by 0.4 eV per atom on average, and a compound carries its elements' errors in proportion.", "The states at the Fermi level are averaged over about 0.1 eV.", "A label such as Zr1 counts that element's sites, in the structure's order.", "The formation energy is relative to ω-Zr (lower in r²SCAN than its usual form) and α-Ga."], "caution": "Some of these results are doubtful; see the notes after them.", "structure": {"cell": {"a": 7.553, "c": 3.769}, "sites": [["Zr", "3f", 0.4021, 0, 0], ["Zr", "3g", 0.7357, 0, 0.5], ["Ga", "1a", 0, 0, 0], ["Ga", "2d", "1/3", "2/3", 0.5]], "relaxed_in": "r²SCAN", "before_relaxation": {"source": "a calculated one from the Alexandria database", "space_group": "P-62m", "cell": {"a": 7.585, "c": 3.764}, "sites": [["Zr", "3f", 0.4018, 0, 0], ["Zr", "3g", 0.7346, 0, 0.5], ["Ga", "1a", 0, 0, 0], ["Ga", "2d", "1/3", "2/3", 0.5]]}}, "values": {"formation_energy_eV_per_atom": -0.503, "energy_above_hull_meV_per_atom": 27, "cohesive_energy_eV_per_atom": 5.24, "band_gap_eV": 0.0, "states_at_fermi_level_per_eV_per_atom": 0.67, "unenhanced_sommerfeld_coefficient_mJ_per_K2_per_mol_of_atoms": 1.59, "density_g_per_cm3": 6.75, "volume_Å3_per_atom": 20.69, "magnetic_order": "antiferromagnetic", "kind_of_order_is_decided_in_this_method": true, "net_moment_μB_per_formula_unit": 0.0, "dimensions_of_bonding": 3, "is_polar": false, "nearest_neighbours_Å": {"Zr–Ga": 2.75}, "neighbours": {"Zr1": "5 Ga (4 at 2.98 and 1 at 3.04 Å) and 8 Zr (2 at 3.15, 4 at 3.27 and 2 at 3.77 Å)", "Zr2": "4 Ga (2 at 2.75 and 2 at 2.82 Å) and 10 Zr at 3.15 to 3.77 Å", "Ga1": "9 Zr (6 at 2.75 and 3 at 3.04 Å) [tricapped trigonal prism]", "Ga2": "9 Zr (3 at 2.82 and 6 at 2.98 Å)"}, "shortest_distances_of_other_pairs_Å": {"Ga–Ga": 3.77}, "lowest_mixture_of_other_formulas": [{"formula": "Zr5Ga3", "space_group": "P6_3/mcm", "share_of_atoms": 0.889, "formation_energy_eV_per_atom": -0.582, "structure_is_from": "the Materials Project"}, {"formula": "Zr", "share_of_atoms": 0.111}], "energy_above_that_mixture_meV_per_atom": 14}, "measured": ["Measured on GaZr2 (C16, I4/mcm): band gap 0 eV (a metal, no gap).", "Measured on Zr2Ga (I4/mcm): formation enthalpy -160.2 kJ/mol (powder, high-temperature direct synthesis calorimetry).", "Measured on Zr2Ga (I4/mcm): formation enthalpy -160 kJ/mol, or -0.553 eV per atom (give or take 0.022, by direct synthesis calorimetry).", "Measured on Zr2Ga (I4/mcm): volume 20.39 Å³/atom (diffraction)."], "notes_on_the_results": {"notes": ["The crystal lies 27 meV per atom above another structure of this formula, a measured one (COD 1524521) in space group I4/mcm. That structure has a formation energy of −0.530 eV per atom and 20.4 Å³ per atom, and is listed with 6 atoms in its primitive cell. On its own mesh of k-points, that structure's gap is zero in r²SCAN.", "DFT often gives a metal weak moments that the real one lacks, so this one's may not be real."]}, "run_times": {"relaxation_and_ground_state": ["The learned potential PET-MAD, first guess at the structure, which DFT may not use (9 atoms): 12 s on 4 vCPUs (Intel Xeon).", "r²SCAN single point, 9 runs (9 atoms): from 12 s (250 k-points, light settings) to 1.7 min (250 k-points, spin-polarised, light settings) on 4 vCPUs, summing to 7.4 min.", "r²SCAN single point, 4 runs (18 atoms, spin-polarised): from 20 s (5×5×5 k-mesh, light settings) to 65 s (7×7×7 k-mesh) on 16 vCPUs (AMD EPYC), summing to 2.3 min.", "r²SCAN relaxation, 2 runs (9 atoms, 250 k-points, spin-polarised, 7 steps): 26 to 30 s each on 16 vCPUs (AMD EPYC).", "r²SCAN single point with band energies (18 atoms, 7×7×7 k-mesh, bands at 159 k-points, spin-polarised): 2.0 min on 16 vCPUs (AMD EPYC).", "Together these used 1.9 vCPU-hours."]}}